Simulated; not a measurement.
{"capacitor": "A film of wurtzite ZnO (0001), 8 cation planes thick, at the polar bulk's lattice, between Cu(111) electrodes", "model": "It's a periodic stack at 0 K, which starts as one domain with abrupt, coherent interfaces, though the search may move their outermost anions. One slab of the electrode joins the film's top to the next image's bottom, which shorts the capacitor. The cell's area is 36.1 Å², each plane has 4 of the film's cations, and the electrodes are strained onto it. Unless a change is named, the film starts stoichiometric, in whole bilayers. Polarisation is counted from the flat, layered form's, so it points to the metal-polar face.", "method": "Plane-wave PAW DFT in VASP 6.6.1 at 520 eV, with 4 irreducible k-points, Gaussian smearing of 0.15 eV and no spin. For each face the learned potential PET-MAD proposed structures, from a basin-hopping search of the registry and the outermost atoms' places, at one orientation of the electrode. Where it found several low ones, they were ranked by three DFT steps each, in a film of 6 cation planes whose middle was held as in the bulk. The whole stack's atoms and its third cell vector were then relaxed in r²SCAN+rVV10, with PET-MAD proposing the steps. Every other method is a single point on that structure. A barrier is the distance from the Fermi level to the film's band edge, extrapolated to its outermost cations along the straight line of the electrostatic potential at its middle's atoms, whose slope is the field. In a polar (001) fluorite that line is fitted with a tail from each face, which falls to 31% a plane, so its field is the one that the middle would have without the faces' distortions. r²SCAN+rVV10's edges are those of a crystal that repeats the film's middle, on a Γ-centred mesh and without spin–orbit coupling. Each other method's edges are those, moved by its difference from r²SCAN+rVV10 in the bulk. r²SCAN+rVV10, PBEsol, LDA and RPBE, whose gaps are too small, are each self-consistent in the whole stack. The values with HSE06's edges keep r²SCAN+rVV10's potential and Fermi level in the stack. The polarisation is the Berry phase of the crystal that repeats the middle, and the displacement field adds the electrons' response to the film's field, by PBEsol's optical permittivity. A layer's offset is null where it lacks a fifth or more of the bulk's anions. A contact is a pair within 1.2 times the sum of its covalent radii, and isn't a bond where anions lie between two metals.", "known_errors": "These ideal interfaces miss our marks against measured ones, which are rough, oxidised and full of defects. Our 52 barriers with HSE06's edges are a mean of 0.6 eV (28%) off, counting three that we couldn't calculate as wholly wrong, and their changes between electrodes 0.47 eV (94%), with 71% of signs right. In GaN the Fermi level always came out too near the valence band, by up to 1.2 eV. In our own tests, HSE06 in the whole stack differed from its edges alone by a mean of 0.15 eV, and by up to 0.7 (25%). An electrode twice as thick moved two stacks' barriers by up to 0.07 eV (3%), and Quantum ESPRESSO matched VASP's PBEsol barriers to a mean of 0.01 eV (under 1%). The barriers' changes on switching also miss our mark. Eight are a mean of 0.7 eV (130%) from measured ones, which is worse than guessing no change. SrRuO₃'s screening length on BaTiO₃ is 2.1 and 3.4 times two measured ones. An electrode twice as thick moved two stacks' changes by 0.05 eV (14 and 10%). Faces of nearly the same energy can have very different barriers, and the search can miss a lower one. Between HfO₂, Hf₀.₅Zr₀.₅O₂ and ZrO₂ on one electrode, beyond the usual shift between those films, 30% of the barriers differed by over 0.25 eV (14% of their mean), and the worst by 2.5 eV, which can reverse the change on switching. So such a difference may come from the face that was found, and not from the film or electrode.", "numerical_checks": "The relaxation took 5 DFT points, and left a largest force of 0.025 eV/Å. A single point with spin ended with no moment over 0.05 µB. A finer k-mesh moves PBEsol's barriers by up to 0.124 eV (17.4% of its gap), and the voltage across the film from 0.408 to 0.265 V (by 35%).", "doubts": ["Some of these results are doubtful; see the notes after them."], "the_film's_bulk": {"lattice": "stress-free", "atoms_in_its_cell": 4, "that_cell's_r²SCAN+rVV10_edges_A": [3.227, 3.227, 5.199], "angles_deg": [90.0, 90.0, 120.0], "gaps_eV": {"r²SCAN+rVV10": 1.19, "PBEsol": 0.71, "LDA": 0.76, "RPBE": 0.91, "HSE06": 2.55}, "the_polar_phase's_r²SCAN+rVV10_polarisation_across_the_film_uC_per_cm2": 85.2, "its_PBEsol_optical_permittivity": 4.97}, "the_electrodes": {"crystal": "fcc Cu", "face": "Cu(111)", "r²SCAN+rVV10_bulk_a_b_c_A": [3.569, 3.569, 3.569], "principal_strains_to_fit_the_film_percent": [-3.3, -3.3], "atomic_planes": 5, "atoms_in_its_first_plane": {"Cu": 7}}, "on_switching": {"about": "The downward state is the upward one inverted. Each polarity has its own lowest interfaces, so these include any change in their bonding or registry, which a real electrode may not follow. The effective screening length is ε₀ times the barrier's change over the displacement field's, and is negative where that bonding outweighs the imperfect screening.", "either_electrode": {"electron_barrier_with_the_polarisation_pointing_away_less_towards_it_eV": {"r²SCAN+rVV10": -0.56, "PBEsol": -0.41, "LDA": -0.4, "RPBE": -0.47, "the_methods_agree_in_sign": "yes", "PBEsol_on_a_finer_k-mesh": -0.27}, "r²SCAN+rVV10_effective_screening_length_A": -0.028}}, "polarised_upwards": {"outcome": "It stays polar, with 102% of the bulk's polarisation across its middle.", "between_the_outermost_cation_planes_A": 18.3, "barriers_at_the_bottom_and_top_eV": {"HSE06's edges on r²SCAN+rVV10's line-up": {"for_electrons": [0.05, 0.6], "for_holes": [2.5, 1.95]}, "r²SCAN+rVV10": {"for_electrons": [-0.4, 0.16], "for_holes": [1.58, 1.03]}, "PBEsol": {"for_electrons": [-0.53, -0.12], "for_holes": [1.23, 0.82]}, "LDA": {"for_electrons": [-0.51, -0.11], "for_holes": [1.26, 0.86]}, "RPBE": {"for_electrons": [-0.45, 0.02], "for_holes": [1.36, 0.89]}, "PBEsol_on_a_finer_k-mesh": {"for_electrons": [-0.4, -0.14], "for_holes": [1.11, 0.84]}}, "upward_field_in_the_film_MV_per_cm": {"r²SCAN+rVV10": 3.0, "PBEsol": 2.2, "LDA": 2.2, "RPBE": 2.6}, "r²SCAN+rVV10_in_the_middle": {"upward_polarisation_of_its_structure_at_no_field_uC_per_cm2": 86.8, "upward_displacement_field_uC_per_cm2": 88.1, "strain_across_the_film_percent": 0.2}, "r²SCAN+rVV10_cation_planes_from_the_bottom": {"height_A": [0.0, 2.6, 5.21, 7.81, 10.42, 13.02, 15.63, 18.3], "cations'_offset_above_their_layer's_anions_A": [0.64, 0.64, 0.64, 0.64, 0.64, 0.64, 0.64, 0.71], "that_offset_in_the_bulk_A": [0.63, 0.63, 0.63, 0.63, 0.63, 0.63, 0.63, 0.63], "states_at_the_Fermi_level_per_eV_and_cation": [0.013, 0.0028, 0.0011, 0.00048, 0.00034, 0.0014, 0.011, 0.047], "cations'_mean_Bader_charge_e": [1.25, 1.27, 1.27, 1.27, 1.27, 1.27, 1.26, 1.05]}, "r²SCAN+rVV10_interfaces": {"bottom": {"outermost_cations_to_the_electrode's_first_plane_A": 2.65, "that_plane's_buckling_A": 0.23, "outermost_non-metals'_heights_beyond_those_cations_A": {"O": [0.59, 0.59, 0.65, 0.7]}, "contacts_from_the_film_to_the_electrode": [{"pair": "O–Cu", "per_nm2": 11.1, "shortest_and_mean_A": [2.04, 2.1]}, {"pair": "Zn–Cu", "per_nm2": 16.6, "shortest_and_mean_A": [2.77, 2.88]}], "Bader_charge_of_the_electrode's_nearer_half_e_per_nm2": 3.14, "outermost_non-metals'_mean_Bader_charges_e": {"O": -1.22}, "search": "PET-MAD relaxed 192 structures, and DFT tried 4. In J/m² over the chosen one they had 0.00, 0.01, 0.18, 0.18 in r²SCAN+rVV10, roughly, and 0.00, 0.00, 0.17, 0.18 on PET-MAD."}, "top": {"outermost_cations_to_the_electrode's_first_plane_A": 2.27, "that_plane's_buckling_A": 0.23, "outermost_non-metals'_heights_beyond_those_cations_A": {"O": [-0.74, -0.7, -0.7, -0.69]}, "contacts_from_the_film_to_the_electrode": [{"pair": "Zn–Cu", "per_nm2": 33.3, "shortest_and_mean_A": [2.47, 2.7]}], "Bader_charge_of_the_electrode's_nearer_half_e_per_nm2": -1.25, "outermost_non-metals'_mean_Bader_charges_e": {"O": -1.25}, "search": "Of 192 structures relaxed on PET-MAD, no other was distinct and low enough to try in DFT."}}, "r²SCAN+rVV10_structure": {"formula": "Zn32O32Cu35", "cell_A": [[6.455, 0.0, 0.0], [-3.227, 5.59, 0.0], [2.46, -1.025, 31.635]], "only_these_atoms_are_printed": "those from 0.7 Å inside the outermost cations' planes to 3.7 Å outside", "atoms_x_y_z_A": "Cu 1.51 2.67 -2.80; Cu 3.36 1.08 -2.72; Cu 1.98 5.08 -2.71; Cu -0.82 1.86 -2.62; Cu 1.10 0.32 -2.59; Cu 3.78 3.50 -2.56; Cu -0.30 4.23 -2.56; O 4.91 1.00 -0.70; O 1.63 0.95 -0.65; O 0.04 3.81 -0.59; O 3.28 3.74 -0.59; Zn 1.64 2.82 -0.03; Zn 3.28 0.09 -0.01; Zn 0.02 0.02 0.01; Zn -1.55 2.84 0.03; O 0.04 0.01 17.61; O 1.61 2.83 17.61; Zn 3.26 3.72 18.29; Zn 0.00 3.80 18.30; Zn 4.91 0.99 18.30; Zn 1.64 0.96 18.32; Cu -1.55 2.73 20.45; Cu -1.09 5.12 20.50; Cu 2.61 1.94 20.52; Cu 0.28 1.13 20.54; Cu 4.43 0.32 20.64; Cu 0.76 3.52 20.65; Cu 3.06 4.33 20.68"}}, "notes_on_the_results": {"doubts": ["In this stack, a finer k-mesh moves PBEsol's barriers by up to 0.124 eV (17.4% of its gap), and the voltage across the film from 0.408 to 0.265 V (by 35%).", "In this stack, in r²SCAN+rVV10 a band edge at a face is within 0.3 eV of the Fermi level or past it, so carriers may spill into the film and screen it more than they would with the true gap."]}, "run_times": ["r²SCAN+rVV10 relaxation of the film's bulk crystal in VASP (4 atoms): 208 s on 32 vCPUs (AMD EPYC).", "r²SCAN+rVV10, PBEsol, LDA, RPBE, TASK band edges of the film's bulk crystal in VASP (4 atoms): 60 s on 32 vCPUs (AMD EPYC).", "HSE06 band edges of the film's bulk crystal in VASP (4 atoms): 144 s on 32 vCPUs (AMD EPYC).", "r²SCAN+rVV10 Berry phases and PBEsol optical permittivity of the film's bulk crystal in VASP (4 atoms): 251 s on 32 vCPUs (AMD EPYC).", "r²SCAN+rVV10 relaxation of an electrode's bulk crystal in VASP (4 atoms): 247 s on 16 vCPUs (AMD EPYC).", "search for an interface's structure with the learned potential PET-MAD, 2 runs (67 atoms): 278 to 289 s each on 32 vCPUs (AMD EPYC).", "first relaxation of a capacitor with the learned potential PET-MAD, 5 runs (83 to 99 atoms): 11 to 19 s each on 8 vCPUs (AMD EPYC).", "r²SCAN+rVV10 relaxation of a capacitor in VASP, with steps from PET-MAD, 5 runs (83 to 99 atoms): 1,705 to 3,812 s each on 32 vCPUs (AMD EPYC, Intel Xeon).", "r²SCAN+rVV10 single point of a capacitor in VASP, with Bader charges by critic2 (99 atoms): 1,021 s on 32 vCPUs (Intel Xeon).", "PBEsol, LDA, RPBE single points of a capacitor in VASP (99 atoms): 1,188 s on 32 vCPUs (AMD EPYC).", "PBEsol single point of a capacitor in VASP (99 atoms): 802 s on 32 vCPUs (AMD EPYC).", "r²SCAN+rVV10 single point of a capacitor with spin in VASP (99 atoms): 2,571 s on 32 vCPUs (Intel Xeon).", "r²SCAN+rVV10 band edges and Berry phase of a crystal that repeats the film's middle in VASP (4 atoms): 51 s on 32 vCPUs (Intel Xeon)."]}